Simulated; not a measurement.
{"material": "amorphous SiO₂/largely crystalline HfO₂ with an oxide layer of 50% Ge and 50% Sr, at 3.6×10¹⁴ cations/cm²", "family": "thinner and thicker dipole layers between amorphous silica and largely crystalline hafnia", "design": {"dopant": "Sr", "codopant": "Ge", "share": 50, "cations": 4}, "added_cations_1e14_per_cm2": {"Ge": 1.81, "Sr": 1.81}, "method": "Learned potentials made this structure. NEP89 quenched the two films, and PET-MAD relaxed them, and then, with every mass set to 25 u, melted the middle of the stack at 5000 K, held it at 3200 K for 4.5 ps, cooled it to 1400 K in 9 ps and then to 100 K, and relaxed it. r²SCAN at 500 eV (PAW, Γ point, dipole correction) then relaxed it for up to 12 steps, towards 0.12 eV/Å. Atoms tagged 0 stayed where the potentials put them, and those tagged 2 moved as one body. The undoped stacks' and crystalline oxides' values were calculated beforehand in the DFT code, with the same PAW files. A threshold shift is the vacuum step of a blank, which is the same stack with a layer of HfO₂, less this stack's. The blank's layer has as many cations as this one. What HSE06 adds to the blank is taken from a blank with eight. No cell was tested for whether bonds still join the silica to the hafnia.", "check_against_measurements": "At this dose the method failed its check. With La, Al and Y, mean shifts from the blank were 0.165 V off, where predicting no shift gives 0.166, though the three came out in the measured order. From the stack with no layer, which wasn't the check's zero, they were 0.05 V off. The measured values were interpolated or scaled from other doses, and the other elements and quantities are unchecked at this one. No measured shift was compared for Ge. Measured with Sr alone, in other stacks: the most negative of five caps of unknown dose (Kirsch et al., Applied Physics Letters, 2008), whose shifts were 0.25 to 0.6 V in size (Sivasubramani et al., VLSI Symposium 2007).", "limits": "There is no silicon channel, gate metal or fixed charge, and the layer was put at the interface by hand. The potentials have no explicit long-range electrostatics. PET-MAD's energies favour large dipoles more than r²SCAN's do, so it probably exaggerates differences between layers. The slab's free faces can set its gap. The melt's height is fixed by an assumed volume for each oxide, which the added thickness mostly repeats.", "note": "This is one small glass. Its step scatters from glass to glass by 0.6 to 1.2 V, depending on the layer, so only the mean of many is a prediction. A state's shares are as the DFT code divides it among the atoms, and another division would give other shares.", "zero_of_the_shifts": "The blank only adds HfO₂ to HfO₂, which should shift nothing, yet its vacuum step lies 0.21 ± 0.05 V from that of the stack with no layer, for an unknown cause. So the zero of these shifts is unsure by about that much, and those from the blank were mostly more negative than the measured ones.", "threshold_shift_of_all_cells_V": {"mean": -0.44, "standard_error": 0.072, "cells": 128, "mean_from_the_stack_with_no_layer": -0.226}, "r2SCAN": {"vacuum_step_hafnia_less_silica_eV": -0.625, "slab_gap_eV": 4.117, "highest_filled_state_shares": {"Si": 0.0, "O": 0.94, "Hf": 0.06, "Sr": 0.0, "Ge": 0.0}, "lowest_empty_state_shares": {"Si": 0.05, "O": 0.59, "Hf": 0.21, "Sr": 0.03, "Ge": 0.13}, "threshold_shift_V": -1.333, "largest_force_left_eV_per_angstrom": 0.091, "dopants": {"Ge": {"effective_coordination_number": 3.99, "oxygen_bond_angstrom": 1.761, "share_of_its_oxygens_on_Si": 0.38, "share_of_its_oxygens_on_Hf": 0.62}, "Sr": {"effective_coordination_number": 6.05, "oxygen_bond_angstrom": 2.616, "share_of_its_oxygens_on_Si": 0.17, "share_of_its_oxygens_on_Hf": 1.0}}, "Si_O_Si_bridges": 43, "oxygens_on_one_Si": 10, "O_O_bonds": 0}, "structure_from_the_learned_potentials": {"cell_angstrom": [10.5, 10.5, 28.0], "elements": "Si Si Si O Si O Si O O O O Si Si Si Si O O Si O Si Si O O Si O Si O O Si O O Si O Si O Si Si O Si Si Si O O O O O O O O Si O O O O Si O O O O O O O O O O O O O O O O O O Hf Hf O O O O O O O O O Hf O O O O O O O O Hf O O O Hf O Hf O O Hf O Hf Hf Hf O O O Hf O O Hf Hf O O Hf O O Hf Hf O O O Hf Hf O O Hf Hf O Hf O O O O Hf Hf O O Hf O O Sr Ge O Ge O O Sr O O O", "tags": "1011110001110111010111011010011010000100011100000101010010010000010101112111121121112221222121112212112211222222221122221121211112112121121212211111111111", "positions_angstrom": [[3.022, 7.208, 11.299], [4.583, 10.281, 6.264], [5.679, 6.223, 11.12], [0.653, 0.328, 11.486], [9.894, 9.295, 15.625], [8.285, 4.367, 10.216], [7.96, 3.932, 8.65], [3.571, 0.845, 5.507], [2.392, 4.998, 7.769], [3.097, 4.114, 13.242], [5.944, 7.032, 9.756], [8.466, 5.671, 11.201], [2.43, 1.911, 6.023], [5.598, 2.371, 13.33], [4.625, 3.306, 10.521], [2.748, 0.434, 9.826], [4.439, 0.126, 7.867], [2.285, 4.429, 11.927], [9.932, 1.533, 7.523], [10.064, 3.636, 12.8], [9.563, 0.835, 11.469], [4.507, 6.981, 11.953], [4.771, 2.489, 9.045], [1.658, 9.907, 10.545], [5.368, 4.718, 10.62], [3.667, 1.329, 8.669], [3.187, 6.74, 9.761], [2.744, 3.464, 5.595], [8.448, 7.494, 6.821], [10.03, 6.15, 16.727], [4.268, 1.797, 14.094], [3.612, 7.319, 6.552], [2.037, 6.064, 11.897], [7.721, 10.218, 6.083], [0.664, 5.128, 5.903], [2.115, 6.365, 8.6], [6.062, 6.389, 8.29], [0.876, 3.675, 11.872], [2.249, 4.91, 6.144], [8.604, 1.15, 8.376], [9.87, 1.815, 5.919], [3.061, 3.713, 10.669], [0.577, 8.936, 9.754], [9.152, 7.025, 10.599], [9.361, 3.34, 5.582], [0.924, 1.578, 5.454], [7.606, 2.42, 8.192], [9.434, 7.773, 8.099], [8.337, 8.736, 5.781], [10.192, 7.577, 9.477], [4.711, 6.505, 7.43], [5.257, 2.401, 11.72], [7.852, 10.403, 7.696], [10.096, 8.065, 14.589], [9.651, 4.77, 6.325], [9.295, 4.494, 7.898], [0.68, 6.314, 9.284], [6.132, 10.405, 5.738], [3.072, 6.178, 5.495], [9.346, 5.126, 12.452], [4.128, 8.732, 5.965], [7.008, 7.414, 7.515], [8.808, 6.131, 5.991], [6.715, 4.896, 8.28], [2.352, 7.602, 7.561], [8.99, 8.748, 16.87], [8.712, 0.802, 5.34], [2.508, 8.777, 11.456], [2.51, 1.845, 7.651], [9.043, 0.963, 9.927], [7.08, 6.146, 11.906], [1.746, 2.086, 15.348], [8.7, 1.581, 22.587], [3.001, 6.693, 15.788], [8.35, 10.112, 18.477], [9.384, 2.242, 12.29], [9.736, 3.201, 17.336], [8.67, 3.332, 20.633], [6.817, 3.324, 16.818], [5.656, 7.007, 16.572], [1.016, 8.567, 22.66], [7.3, 8.168, 18.727], [4.202, 5.152, 15.553], [2.006, 1.765, 18.314], [4.825, 5.069, 21.117], [8.704, 8.574, 22.596], [8.668, 10.321, 20.641], [2.057, 6.951, 17.58], [5.945, 3.323, 20.82], [3.455, 1.574, 22.599], [8.673, 6.832, 20.631], [3.73, 8.394, 15.144], [0.7, 6.826, 20.831], [3.388, 3.276, 18.514], [1.95, 4.25, 17.319], [10.223, 5.349, 19.009], [3.456, 8.565, 22.587], [7.414, 6.823, 22.213], [4.276, 2.854, 16.753], [10.08, 5.078, 21.118], [5.914, 3.804, 14.027], [6.562, 9.28, 14.256], [7.409, 3.327, 22.213], [3.421, 6.803, 20.639], [5.702, 6.83, 18.582], [5.744, 1.481, 17.346], [10.08, 8.572, 21.13], [3.415, 10.326, 20.642], [3.416, 3.314, 20.633], [3.454, 5.06, 22.593], [10.081, 1.575, 21.125], [1.014, 1.576, 22.655], [1.011, 5.075, 22.651], [7.412, 10.325, 22.221], [5.58, 9.022, 15.957], [9.068, 0.052, 14.907], [0.693, 3.325, 20.834], [2.165, 10.321, 22.23], [6.265, 8.57, 22.645], [0.694, 10.322, 20.847], [8.164, 3.486, 18.393], [6.307, 4.907, 15.648], [6.259, 5.074, 22.642], [1.477, 6.038, 14.86], [8.701, 5.082, 22.584], [8.92, 7.059, 18.341], [3.242, 3.311, 15.028], [7.921, 5.784, 15.062], [4.699, 1.73, 19.003], [2.164, 6.817, 22.224], [0.56, 1.744, 17.001], [4.62, 8.417, 18.939], [4.824, 1.574, 21.123], [9.993, 8.564, 19.102], [6.262, 1.58, 22.646], [9.97, 0.703, 18.347], [7.483, 5.479, 18.329], [4.832, 8.569, 21.12], [9.9, 6.004, 14.704], [5.94, 10.324, 20.836], [4.65, 5.032, 18.937], [2.164, 3.321, 22.222], [5.946, 6.819, 20.822], [6.86, 10.278, 17.004], [2.618, 10.451, 14.482], [7.756, 10.444, 13.748], [10.214, 3.938, 14.352], [0.913, 5.585, 17.705], [7.429, 1.601, 18.656], [4.416, 0.068, 16.496], [2.395, 9.63, 18.501], [0.75, 10.101, 16.143], [6.878, 1.444, 13.637], [8.593, 10.251, 12.205]]}, "structure_after_r2SCAN": {"cell_angstrom": [10.5, 10.5, 28.0], "elements": "Si Si Si O Si O Si O O O O Si Si Si Si O O Si O Si Si O O Si O Si O O Si O O Si O Si O Si Si O Si Si Si O O O O O O O O Si O O O O Si O O O O O O O O O O O O O O O O O O Hf Hf O O O O O O O O O Hf O O O O O O O O Hf O O O Hf O Hf O O Hf O Hf Hf Hf O O O Hf O O Hf Hf O O Hf O O Hf Hf O O O Hf Hf O O Hf Hf O Hf O O O O Hf Hf O O Hf O O Sr Ge O Ge O O Sr O O O", "tags": "1011110001110111010111011010011010000100011100000101010010010000010101112111121121112221222121112212112211222222221122221121211112112121121212211111111111", "positions_angstrom": [[3.028, 7.112, 11.327], [4.583, 10.281, 6.264], [5.706, 6.161, 11.144], [0.674, 0.249, 11.452], [9.846, 8.817, 15.524], [8.289, 4.332, 10.212], [7.96, 3.932, 8.65], [3.571, 0.845, 5.507], [2.392, 4.998, 7.769], [2.938, 3.825, 13.27], [5.936, 6.977, 9.773], [8.486, 5.612, 11.221], [2.43, 1.911, 6.023], [5.594, 2.037, 13.25], [4.663, 3.234, 10.547], [2.764, 0.378, 9.811], [4.439, 0.126, 7.867], [2.256, 4.283, 11.925], [9.932, 1.533, 7.523], [10.068, 3.454, 12.675], [9.571, 0.678, 11.423], [4.521, 6.909, 11.963], [4.771, 2.489, 9.045], [1.692, 9.837, 10.537], [5.416, 4.64, 10.691], [3.667, 1.329, 8.669], [3.174, 6.708, 9.773], [2.744, 3.464, 5.595], [8.448, 7.494, 6.821], [10.085, 5.638, 16.674], [4.206, 1.488, 13.914], [3.612, 7.319, 6.552], [2.084, 5.936, 11.929], [7.721, 10.218, 6.083], [0.664, 5.128, 5.903], [2.115, 6.365, 8.6], [6.062, 6.389, 8.29], [0.821, 3.599, 11.678], [2.249, 4.91, 6.144], [8.604, 1.15, 8.376], [9.87, 1.815, 5.919], [3.105, 3.647, 10.682], [0.618, 8.864, 9.742], [9.184, 6.957, 10.615], [9.361, 3.34, 5.582], [0.924, 1.578, 5.454], [7.606, 2.42, 8.192], [9.434, 7.773, 8.099], [8.337, 8.736, 5.781], [10.193, 7.533, 9.476], [4.711, 6.505, 7.43], [5.296, 2.218, 11.637], [7.852, 10.403, 7.696], [10.03, 7.657, 14.414], [9.651, 4.77, 6.325], [9.295, 4.494, 7.898], [0.673, 6.274, 9.254], [6.132, 10.405, 5.738], [3.072, 6.178, 5.495], [9.327, 4.967, 12.455], [4.128, 8.732, 5.965], [7.008, 7.414, 7.515], [8.808, 6.131, 5.991], [6.715, 4.896, 8.28], [2.352, 7.602, 7.561], [8.986, 8.214, 16.768], [8.712, 0.802, 5.34], [2.518, 8.696, 11.482], [2.51, 1.845, 7.651], [9.047, 0.858, 9.893], [7.113, 6.122, 11.92], [1.689, 1.532, 15.255], [8.698, 0.886, 22.472], [3.074, 6.176, 15.771], [8.315, 9.489, 18.391], [9.341, 2.084, 12.208], [9.705, 2.539, 17.168], [8.668, 2.637, 20.518], [6.822, 2.674, 16.68], [5.66, 6.466, 16.467], [1.014, 7.872, 22.545], [7.317, 7.526, 18.66], [4.216, 4.589, 15.553], [2.012, 1.116, 18.196], [4.823, 4.375, 21.002], [8.702, 7.879, 22.481], [8.666, 9.626, 20.526], [2.104, 6.354, 17.573], [5.943, 2.628, 20.705], [3.453, 0.879, 22.484], [8.671, 6.137, 20.516], [3.77, 7.834, 15.009], [0.698, 6.131, 20.716], [3.396, 2.609, 18.401], [1.964, 3.65, 17.204], [10.223, 4.661, 18.887], [3.454, 7.87, 22.472], [7.412, 6.128, 22.098], [4.237, 2.233, 16.625], [10.078, 4.383, 21.003], [6.03, 3.421, 13.954], [6.677, 8.774, 14.067], [7.407, 2.632, 22.098], [3.419, 6.108, 20.524], [5.686, 6.211, 18.48], [5.746, 0.878, 17.183], [10.078, 7.878, 21.015], [3.413, 9.632, 20.527], [3.414, 2.619, 20.518], [3.452, 4.366, 22.478], [10.079, 0.88, 21.01], [1.012, 0.881, 22.54], [1.009, 4.38, 22.536], [7.41, 9.63, 22.106], [5.642, 8.457, 15.73], [9.025, -0.371, 14.886], [0.691, 2.63, 20.719], [2.163, 9.626, 22.115], [6.263, 7.876, 22.53], [0.692, 9.628, 20.732], [8.167, 2.828, 18.25], [6.348, 4.392, 15.665], [6.257, 4.379, 22.527], [1.489, 5.669, 14.876], [8.699, 4.387, 22.469], [8.915, 6.405, 18.265], [3.125, 2.844, 14.987], [7.95, 5.31, 15.097], [4.718, 1.074, 18.86], [2.162, 6.122, 22.109], [0.55, 1.086, 16.915], [4.589, 7.757, 18.849], [4.822, 0.88, 21.008], [10.065, 7.871, 18.982], [6.26, 0.885, 22.531], [9.976, 0.083, 18.343], [7.46, 4.831, 18.101], [4.83, 7.874, 21.005], [9.906, 5.626, 14.665], [5.938, 9.629, 20.721], [4.675, 4.37, 18.823], [2.162, 2.626, 22.107], [5.944, 6.124, 20.707], [6.803, 9.603, 16.959], [2.705, 9.958, 14.398], [7.776, 10.057, 13.645], [10.313, 3.63, 14.225], [0.949, 4.999, 17.624], [7.44, 0.96, 18.515], [4.534, -0.429, 16.094], [2.125, 8.88, 18.536], [0.728, 9.557, 16.055], [6.79, 0.983, 13.527], [8.676, 10.02, 12.127]]}, "run_times": ["melt and quench of 2 cells with the learned potential PET-MAD, 64 runs (154 atoms): 1,842 to 5,367 s each on 4 vCPUs (AMD EPYC, Intel Xeon).", "r²SCAN relaxation, 128 runs (154 atoms): 109 to 813 s each on 16 vCPUs (AMD EPYC, Intel Xeon).", "HSE06 single point, 4 runs (154 atoms): 447 to 645 s each on 16 vCPUs (AMD EPYC)."]}